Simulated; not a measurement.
{"formula": "Li2Al2Si3O10·2H2O", "space_group": "Fdd2", "property": "Bader charges", "method": {"name": "r²SCAN, with Bader's analysis of the density", "program": "our DFT code", "known_error": "In our tests on over 100 crystals, our DFT code's and VASP's mean charges of an element differed by 0.01 e in the median, and by about 0.3 e at most, in perchlorates, where our DFT code's match a calculation with all the electrons."}, "notes": ["Sites are numbered by element in the order of the structure's list, and are given only where an element's atoms differ by 0.05 e or more.", "A Bader charge is not an oxidation state: in a salt it's usually smaller, and in an alloy it also counts how the atoms share the space.", "Our own script averages the atoms' charges, and gives any maximum of the density on a bond between two like atoms of a non-metal or metalloid to those atoms.", "The remaining notes are on the crystal's structure and ground state.", "The gap in r²SCAN is typically 20 to 30% too narrow, by our tests."], "values": {"mean_charges_e": {"Li": 0.92, "Al": 2.58, "H": 0.62, "Si": 3.34, "O": -1.62}, "charges_of_unlike_sites_e": {"O1": -1.68, "O2": -1.26, "O3": -1.7, "O4": -1.7, "O5": -1.69, "O6": -1.71}, "mean_basin_volumes_Å3": {"Li": 3.6, "Al": 3.5, "H": 2.4, "Si": 2.7, "O": 18.4}}, "structure": {"cell": {"a": 17.453, "b": 18.71, "c": 6.459}, "sites": [["Li", "16b", 0.0294, 0.2051, 0], ["Al", "16b", 0.0362, 0.4074, 0.266], ["H", "16b", 0.0311, 0.3473, 0.8466], ["H", "16b", 0.0908, 0.3043, 0.7181], ["Si", "8a", 0, 0, 0.3795], ["Si", "16b", 0.1035, 0.0334, 0.0099], ["O", "16b", 0.0083, 0.428, 0.0146], ["O", "16b", 0.0387, 0.3028, 0.7694], ["O", "16b", 0.0428, 0.0929, 0.9316], ["O", "16b", 0.0628, 0.3182, 0.2852], ["O", "16b", 0.0771, 0.0054, 0.2387], ["O", "16b", 0.1082, 0.4663, 0.3507]], "relaxed_in": "r²SCAN", "starting_structure": "a calculated one from the Open Quantum Materials Database"}, "ground_state": {"method": "r²SCAN", "program": "our DFT code", "energy_above_hull_meV_per_atom": 16, "magnetic_order": "none"}, "notes_on_the_results": {"notes": ["The basins leave out 4% of the cell, where the density is under 0.001 electrons per bohr³."]}, "run_times": {"this_property": ["Our DFT code, r²SCAN single point with Bader charges (46 atoms, 81 k-points): 27 s on 16 vCPUs (AMD EPYC)."]}}